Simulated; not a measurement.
{"formula": "TiAu", "space_group": "P4/nmm", "property": "relaxed structure and ground state", "method": {"name": "PBEsol", "program": "VASP 6.6.1", "in_general": "The crystal is relaxed with density functional theory in VASP, a plane-wave PAW code, using PBEsol, a GGA functional, with spin. DFT starts from a learned potential's guess (PET-MAD or PET-OMat) where that lies near the starting structure, and from the starting structure too where the guess goes far. A few collinear magnetic orders are tried wherever a moment survives, and the relaxation keeps the starting symmetry unless such an order lowers it. All this is at 0 K, for perfectly ordered crystals, without zero-point energy, spin–orbit coupling, a Hubbard U or long-range dispersion forces. VASP gives the energies, forces and stresses, and our own optimiser moves the atoms and the cell, with the stress corrected for the finite cutoff."}, "structure": {"origin_choice": 2, "cell": {"a": 3.307, "c": 6.007}, "sites": [["Ti", "2c", 0.25, 0.25, 0.1356], ["Au", "2c", 0.25, 0.25, 0.639]], "relaxed_in": "PBEsol", "starting_structure": "a calculated one from the Materials Project", "before_relaxation": {"space_group": "P4/nmm", "origin_choice": 2, "cell": {"a": 3.322, "c": 6.103}, "sites": [["Ti", "2c", 0.25, 0.25, 0.1355], ["Au", "2c", 0.25, 0.25, 0.6397]]}}, "values": {"volume_Å3_per_atom": 16.42, "density_g_per_cm3": 12.38, "formation_energy_eV_per_atom": -0.468, "band_gap_eV": 0.0, "magnetic_order": "none"}, "notes_on_the_results": {"notes": ["Relaxed TiAu: space group P4/nmm, 4 atoms in the primitive cell, 16.42 Å³ per atom, 12.38 g/cm³", "Neighbours: Ti has 6 Au (4 at 2.70, 1 at 2.98 and 1 at 3.02 Å) and 8 Ti (4 at 2.85 and 4 at 3.31 Å). Au has 6 Ti (4 at 2.70, 1 at 2.98 and 1 at 3.02 Å) and 4 Au at 2.87 Å.", "Formation energy: −0.468 eV per atom, from ω-Ti (space group P6/mmm; PBEsol puts this form 14 meV per atom lower than hcp Ti) and fcc Au (space group Fm-3m).", "Magnetism: no moments. No lower state came from starting with parallel spins.", "Band gap (PBEsol): none, so it is a metal. The density of states at the Fermi level, averaged over about 0.1 eV, is 0.51 per eV per atom."]}, "run_times": {"this_calculation": ["VASP, PBEsol single point, 3 runs (4 atoms, light settings): from 14 s (384 k-points) to 40 s (384 k-points, spin-polarised) on 16 vCPUs, summing to 72 s.", "The learned potential PET-OMat, finite-difference Hessian to precondition DFT's relaxation, 2 runs (4 atoms): 10 s each on 4 vCPUs (AMD EPYC).", "VASP, PBEsol relaxation, 2 runs (4 atoms): 70 s (294 k-points, 4 steps) and 95 s (1,536 k-points, 3 steps) on 16 vCPUs (AMD EPYC).", "VASP, PBEsol single point with band energies (4 atoms, 648 k-points, bands at 165 k-points): 63 s on 16 vCPUs (AMD EPYC).", "Together these used 81 vCPU-minutes."]}}